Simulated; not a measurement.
{"formula": "ThSi", "space_group": "Pnma", "property": "relaxed structure and ground state", "method": {"name": "AM05", "program": "VASP 6.6.1", "in_general": "The crystal is relaxed with density functional theory in VASP, a plane-wave PAW code, using AM05, a GGA functional, with spin. DFT starts from a learned potential's guess (PET-MAD or PET-OMat) where that lies near the starting structure, and from the starting structure too where the guess goes far. A few collinear magnetic orders are tried wherever a moment survives, and the relaxation keeps the starting symmetry unless such an order lowers it. All this is at 0 K, for perfectly ordered crystals, without zero-point energy, spin–orbit coupling, a Hubbard U or long-range dispersion forces. VASP gives the energies, forces and stresses, and our own optimiser moves the atoms and the cell, with the stress corrected for the finite cutoff."}, "notes": ["Thorium has no stable isotope, so this crystal is radioactive."], "values": {"volume_Å3_per_atom": 23.45, "density_g_per_cm3": 9.21, "formation_energy_eV_per_atom": -0.755, "band_gap_eV": 0.0, "magnetic_order": "none"}, "structure": {"cell": {"a": 7.905, "b": 4.069, "c": 5.832}, "sites": [["Th", "4c", 0.1803, 0.25, 0.1224], ["Si", "4c", 0.0369, 0.25, 0.6248]], "relaxed_in": "AM05", "starting_structure": "a measured one from the Crystallography Open Database", "before_relaxation": {"space_group": "Pnma", "cell": {"a": 7.88, "b": 4.15, "c": 5.89}, "sites": [["Th", "4c", 0.18, 0.25, 0.13], ["Si", "4c", 0.03, 0.25, 0.61]]}}, "measured": ["Measured at an unlisted temperature: a = 7.880 Å, b = 4.150 Å and c = 5.890 Å (Jacobson et al., Journal of the American Chemical Society 78, 4850, 1956; COD 4124657). The relaxed volume is 2.6% smaller. In the measured cell, the relaxed fractional coordinates put every atom within 0.11 Å of its measured place. One Si atom's 2 nearest Si in the measured crystal lie at a mean of 2.49 Å, and in the relaxed one the same atoms lie at a mean of 2.57 Å. Either the calculation or the measurement may be at fault, since published coordinates are often much less sure than the cell."], "notes_on_the_results": {"notes": ["Relaxed ThSi: space group Pnma, 8 atoms in the primitive cell, 23.45 Å³ per atom, 9.21 g/cm³", "Neighbours: Th has 7 Si at 3.02 to 3.17 Å and 6 Th (4 at 3.72 and 2 at 3.78 Å). Si has 2 Si at 2.57 Å (105° apart) and 7 Th at 3.02 to 3.17 Å.", "Formation energy: −0.755 eV per atom, from fcc Th (space group Fm-3m) and Si (space group Fd-3m).", "Magnetism: no moments. No lower state came from starting with parallel spins.", "Band gap (AM05): none, so it is a metal. The density of states at the Fermi level, averaged over about 0.1 eV, is 0.68 per eV per atom."]}, "run_times": {"this_calculation": ["VASP, AM05 single point, 4 runs (8 atoms): from 24 s (36 k-points, spin-polarised, light settings) to 62 s (240 k-points) on 16 vCPUs (AMD EPYC), summing to 2.5 min.", "The learned potential PET-OMat, finite-difference Hessian to precondition DFT's relaxation (8 atoms): 9 s on 4 vCPUs (Intel Xeon).", "VASP, AM05 relaxation (8 atoms, 108 k-points, 4 steps): 75 s on 16 vCPUs (Intel Xeon).", "VASP, AM05 single point with band energies (8 atoms, 240 k-points, bands at 138 k-points): 73 s on 16 vCPUs (Intel Xeon).", "Together these used 80 vCPU-minutes."]}}